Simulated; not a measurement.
{"formula": "Dy4Ni13C4", "space_group": "Cmmm", "property": "optical response and colour of a metal", "method": {"name": "r²SCAN", "program": "our DFT code", "known_error": "In our tests on 21 metals, its reflectance near 633 nm missed the measured one by 4 percentage points in the median, but by 19 to 28 in copper, TiN and AuAl₂, and in an earlier test by 38 in VN."}, "notes": ["The spectrum is that of independent particles, without local fields or spin–orbit coupling. The free electrons' damping isn't calculated, but taken as 0.1 eV. The transitions between bands are smeared by 0.1 eV, and their lifetimes, which would smooth peaks and dips, are left out.", "A reflectance is a flat surface's at normal incidence, and the colour is that of its mirror reflection in daylight. They and ε are means over polarisations. The film is free-standing and has that mean ε, and the sunlight is AM1.5G. The sphere is far smaller than the wavelength, and a value for a range is a mean over photon energy.", "The 4f electrons of Dy are held in the core, so every transition from or to them is missing.", "The lowest plasmon is taken as the first energy at which ε₁ rises through zero with an ε₂ under 2, or under 5 if that zero is sharp. The strongest peak of energy loss can lie far higher. Over 8 eV ε₁ often grazes zero, so the plasmon can be many eV wide, and another zero could have counted. Its energy hasn't been tested against measurement.", "The remaining notes are on the crystal's structure and ground state.", "Dy is calculated as trivalent, with its 4f electrons held in the core, so their moment and levels are left out. Its PAW file is pslibrary's, regenerated with an added f projector that was set by agreement with VASP."], "structure": {"cell": {"a": 11.631, "b": 11.872, "c": 3.831}, "sites": [["Dy", "4g", 0.1526, 0, 0], ["Dy", "4i", 0, 0.3122, 0], ["Ni", "2c", 0.5, 0, 0.5], ["Ni", "4e", 0.25, 0.25, 0], ["Ni", "4g", 0.3772, 0, 0], ["Ni", "8q", 0.1077, 0.1771, 0.5], ["Ni", "8q", 0.1821, 0.3918, 0.5], ["C", "4f", 0.25, 0.25, 0.5], ["C", "4j", 0, 0.0572, 0.5]], "relaxed_in": "r²SCAN", "starting_structure": "a calculated one from the Materials Project"}, "values": {"unscreened_plasma_energy_of_free_electrons_eV": 2.11, "least_unscreened_plasma_energy_over_polarisations_eV": 1.88, "polarisation_of_plasmon_and_onset": "along b", "lowest_plasmon_eV": 13.98, "interband_onset_eV": null, "reflectance_percent": {"450 nm": 49, "550 nm": 51, "633 nm": 55, "650 nm": 54}, "permittivity_at_633_nm": {"ε1": -1.2, "ε2": 20}, "interband_ε2": {"0.5 eV": 74, "0.75 eV": 48, "1 eV": 34, "1.25 eV": 27, "1.5 eV": 23, "2 eV": 19, "3 eV": 12, "5 eV": 7.4}, "plasmonic_quality_−ε1/ε2_at_633_nm": 0.06, "colour_CIELAB": {"L*": 77, "a*": 2, "b*": 3, "C*": 4}, "sunlight_absorbed_by_an_opaque_piece_percent": 44, "daylight_through_a_10_nm_film_percent": 27, "width_of_hyperbolic_range_eV": 0.0, "absorption_of_a_small_sphere_in_water_um2_per_um3": {"400 to 700 nm": 18, "700 to 1350 nm": 5.7}, "mean_interband_ε2_from_800_to_2500_nm": 38}, "ground_state": {"method": "r²SCAN", "program": "our DFT code", "energy_above_hull_meV_per_atom": 1, "magnetic_order_without_4f_moments": "none"}, "notes_on_the_results": {"notes": ["The free electrons' plasma energy is 2.11 eV (2.1 along a, 2.3 along b and 1.9 along c). The plasmon is given for light polarised along b, where the crystal conducts best. That polarisation's ε₁ first rises through zero at 0.99 eV, but with an ε₂ of 30 that is too damped to count as a plasmon. The lowest zero that is sharp, or has little loss, is the plasmon at 13.98 eV.", "For light polarised along b, the ε₂ of the transitions between bands is already over 1 at 0.3 eV, the lowest energy that is looked at, so no onset is given. A clear window, in which it stays under 1 just above the plasmon, is looked for only where the plasmon lies under 5 eV.", "At 633 nm, depending on the polarisation, it reflects 55% along a, 57% along b and 53% along c, a contrast of 4 points.", "The absorption of a small sphere of it in water has no strong, clear peak between 0.5 and 5 eV, but rises to 56 μm² per μm³ by 5 eV. The sphere's plasmon needs ε₁ near −3.5 and a small ε₂.", "From 5.35 eV to 6.51 eV, ε₁ is negative for one polarisation and positive for another, and that is the widest of several such stretches. But to count as hyperbolic it has to be larger in size than ε₂ in both, and no such range is 0.05 eV wide. Within that stretch it comes nearest at 5.88 eV, where ε is 0.60 + 6.5i along a, 0.52 + 6.7i along b and −0.67 + 5.8i along c."]}, "run_times": {"this_property": ["Our DFT code, r²SCAN single point with independent-particle optics (21 atoms, 224 k-points, 112-point k-mesh for the optics, 317 bands, k·p interpolation between the k-points): 2.0 min on 16 vCPUs (AMD EPYC)."]}}